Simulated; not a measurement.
{"formula": "NpH3", "space_group": "Cmc2_1", "property": "effective masses", "method": {"name": "r²SCAN without spin–orbit coupling or phonons, as the bare bands' conductivity masses, averaged over each edge's carriers at 300 K", "program": "The DFT code and BoltzTraP2 26.3.1"}, "notes": ["A carrier's mass is the harmonic mean over directions.", "The distance to the next band is the least at one k-point, among the states within 0.1 eV of the edge.", "A density-of-states mass is that of one band with both spins which would hold as many carriers.", "The moments are held in their order, which a real crystal may have lost at 300 K. Another order, even of nearly the same energy, can halve or double a heavy mass.", "In reality an actinide's 5f bands are much changed by spin–orbit coupling and by correlation, which are left out, so the figures for any edge that is made of them are only a rough guide.", "Coordinates of k are in the reciprocal axes of the conventional cell.", "The remaining notes are on the crystal's structure and ground state.", "A partly filled 5f shell has several states in r²SCAN, and a calculation can end in one that is up to 0.1 eV per atom above the lowest, with another gap and another ranking of the magnetic orders. An order of the 5f electrons can distort a crystal far more here than it really does: in our tests it strained a cubic one by 3.5%.", "The ground state's moments on neptunium are the spins alone, without the orbital moments that spin–orbit coupling brings. The real moments on neptunium, and their order, may be quite different, or they may vanish.", "r²SCAN puts the filled 5f levels of neptunium too high and the empty ones too low, so the real gap may be much wider than r²SCAN's.", "The ground state's two gaps alone don't show whether spin–orbit coupling has inverted the bands.", "With spin–orbit coupling a gap in r²SCAN is usually too narrow, unless the bands are inverted, so it needn't be nearer the real one than the gap without.", "r²SCAN can choose the wrong magnetic order, or give one to a crystal that really has none."], "caution": "Some of these results are doubtful; see the notes after them.", "values": {"electron_mass_mₑ": 1.4, "electron_masses_by_direction_mₑ": {"along c": 0.81, "along b": 1.8, "along a": 3.0}, "electron_density_of_states_mass_mₑ": 1.3, "effective_density_of_conduction_states_at_300_K_per_cm3": 3.6e+19, "conduction_bottom_at": "Γ", "distance_to_the_next_conduction_band_of_its_spin_eV": 0.24, "distance_to_the_conduction_bottom_of_the_other_spin_eV": 0.03, "hole_mass_mₑ": 29, "hole_masses_by_direction_mₑ": {"along c": 23, "along b": 26, "along a": 49}, "hole_density_of_states_mass_mₑ": 17, "effective_density_of_valence_states_at_300_K_per_cm3": 1.7e+21, "valence_top_at": "near k = (0.58, 0, 0)", "distance_to_the_next_valence_band_of_its_spin_eV": 0.0, "distance_to_the_valence_top_of_the_other_spin_eV": 0.05}, "structure": {"cell": {"a": 11.281, "b": 6.524, "c": 6.725}, "sites": [["Np", "4a", 0, 0.1667, 0], ["Np", "8b", 0.166, 0.3347, 0.5002], ["H", "4a", 0, 0.1527, 0.3424], ["H", "4a", 0, 0.1954, 0.6574], ["H", "4a", 0, 0.4981, 0.9392], ["H", "8b", 0.1517, 0.3469, 0.1574], ["H", "8b", 0.1665, 0.0008, 0.5864], ["H", "8b", 0.1733, 0.3253, 0.8426]], "relaxed_in": "r²SCAN", "starting_structure": "a calculated one from the Materials Project"}, "ground_state": {"method": "r²SCAN", "program": "dft", "energy_above_hull_meV_per_atom": 41, "magnetic_order": "ferrimagnetic", "kind_of_order_is_decided_in_this_method": false}, "notes_on_the_results": {"notes": ["The gap of these bands, 0.58 eV, is well under HSE06's, 1.30, so their edges may be other states than the real ones, or have other shapes.", "A check of the slopes at some points suggests that the interpolation makes the holes about 9% too heavy.", "The remaining notes are on the crystal's structure and ground state.", "The crystal's relaxation moved far from the starting structure.", "The crystal's structure is within 0.1 Å of space group P6_3cm.", "The crystal's relaxation began in space group P-3c1 with 24 atoms in the primitive cell, and didn't keep that symmetry.", "The crystal lies 41 meV per atom above another structure of this formula, one built by analogy with a form of UH₃, in space group Pm-3n.", "The magnetic order is undecided, since the order that was lowest in rougher runs has no final run on this structure.", "The pattern of the opposed spins is in doubt, since the order that was lowest in rougher runs seems to lack a change of structure by which the ground state gained."], "on_the_method": {"known_error": "We have no test on magnets or on bands as narrow as its holes', whose masses depend strongly on the functional, and whose real carriers often hop as small polarons."}}, "run_times": {"this_property": ["r²SCAN single point with band energies, 6 runs (24 atoms, 486 k-points, spin-polarised): from 3.8 min (bands at 1 k-point) to 6.4 min (bands at 295 k-points) on 16 vCPUs (AMD EPYC), summing to 31 min.", "BoltzTraP2, band interpolation and Boltzmann transport (24 atoms, 26 bands, 566 irreducible k-points): 21 s on 4 vCPUs (Intel Xeon).", "Together these used 8.3 vCPU-hours."]}}